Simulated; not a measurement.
{"formula": "Ba2YSbO6", "space_group": "Fm-3m", "property": "elastic stiffness", "method": {"name": "r²SCAN, from the stresses under strains of about 1% with the atoms relaxed, at 0 K", "program": "dft", "known_error": "In our tests of r²SCAN on semiconductors and insulators without moments, the bulk modulus was typically 6% from the measured one (167 crystals), and the shear modulus 4%, mostly too high (57)."}, "notes": ["The constants are the independent ones, in Voigt's notation.", "The first three moduli are a polycrystal's, as Hill's means of Reuss's and Voigt's bounds, and they give the sound speeds and the Debye temperature. The hydrostatic bulk modulus is a single crystal's, in the limit of zero pressure. The minimum conductivity is Cahill's estimate of what vibrations alone would carry in the same solid fully disordered, at high temperature, and isn't the crystal's.", "An elastically stable crystal can still have unstable vibrations.", "The values leave out spin–orbit coupling.", "The remaining notes are on the crystal's structure and ground state.", "The gap in r²SCAN is typically 20 to 30% too narrow, by our tests."], "values": {"bulk_modulus_GPa": 144, "shear_modulus_GPa": 86.3, "young_modulus_GPa": 216, "poisson_ratio": 0.25, "elastically_stable": true, "elastic_constants_GPa": {"C11": 281, "C12": 74.9, "C44": 76.6}, "density_g_per_cm3": 6.44, "hydrostatic_bulk_modulus_GPa": 144, "bulk_modulus_bounds_GPa": [144, 144], "shear_modulus_bounds_GPa": [85.4, 87.3], "universal_anisotropy_index": 0.11, "bulk_over_shear_modulus": 1.66, "young_moduli_along_x_y_z_GPa": [250, 250, 250], "linear_compressibilities_along_x_y_z_per_TPa": [2.32, 2.32, 2.32], "longitudinal_sound_speed_km_per_s": 6.34, "transverse_sound_speed_km_per_s": 3.66, "mean_sound_speed_km_per_s": 4.07, "debye_temperature_K": 491, "minimum_lattice_thermal_conductivity_W_per_m_K": 1.3}, "structure": {"cell": {"a": 8.434}, "sites": [["Ba", "8c", 0.25, 0.25, 0.25], ["Y", "4a", 0, 0, 0], ["Sb", "4b", 0.5, 0.5, 0.5], ["O", "24e", 0.2639, 0, 0]], "relaxed_in": "r²SCAN", "starting_structure": "a calculated one from the Materials Project"}, "ground_state": {"method": "r²SCAN", "program": "dft", "energy_above_hull_meV_per_atom": 0, "magnetic_order": "none"}, "run_times": {"this_property": ["r²SCAN relaxation in a fixed cell for the elastic constants, 2 runs (10 atoms, 5×5×5 k-mesh, 5 steps): 36 to 37 s each on 4 vCPUs (AMD EPYC)."]}}